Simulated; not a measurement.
{"formula": "LiVPO4", "space_group": "Cmcm", "property": "effective masses", "method": {"name": "r²SCAN+U without spin–orbit coupling or phonons, as the bare bands' conductivity masses, averaged over each edge's carriers at 300 K", "program": "The DFT code and BoltzTraP2 26.3.1"}, "notes": ["A carrier's mass is the harmonic mean over directions.", "The distance to the next band is the least at one k-point, among the states within 0.1 eV of the edge.", "The masses are averaged over magnetic domains.", "The moments are held in their order, which a real crystal may have lost at 300 K. Another order, even of nearly the same energy, can halve or double a heavy mass.", "These masses can depend strongly on the U, and with the same U two codes differed by a quarter in one of our tests. Real carriers in such a crystal may hop as small polarons, which are left out.", "The remaining notes are on the crystal's structure and ground state.", "In our tests on oxides, the gap in r²SCAN with a U missed measured ones by 0.5 eV on average, and was about as often too wide as too narrow.", "r²SCAN+U can choose the wrong magnetic order, or give one to a crystal that really has none."], "caution": "Some of these results are doubtful; see the notes after them.", "structure": {"cell": {"a": 5.535, "b": 8.382, "c": 6.09}, "sites": [["Li", "4c", 0, 0.336, 0.25], ["V", "4a", 0, 0, 0], ["P", "4c", 0, 0.6469, 0.25], ["O", "8f", 0, 0.2512, 0.5435], ["O", "8g", 0.2231, 0.5317, 0.25]], "relaxed_in": "r²SCAN+U (U = 1 eV on V)", "starting_structure": "a calculated one from the Alexandria database"}, "values": {"electron_mass_mₑ": 1.4, "electron_masses_by_direction_mₑ": {"along a": 1.2, "along c": 1.6, "along b": 1.6}, "electron_density_of_states_mass_mₑ": 1.4, "effective_density_of_conduction_states_at_300_K_per_cm3": 4.2e+19, "distance_to_the_next_conduction_band_of_its_spin_eV": 0.25, "hole_mass_mₑ": 12, "hole_masses_by_direction_mₑ": {"along b": 9.1, "along a": 15, "along c": 15}, "hole_density_of_states_mass_mₑ": 11, "effective_density_of_valence_states_at_300_K_per_cm3": 9.6e+20, "distance_to_the_next_valence_band_of_its_spin_eV": 0.0}, "ground_state": {"method": "r²SCAN+U", "program": "dft", "energy_above_hull_meV_per_atom": 0, "magnetic_order": "antiferromagnetic"}, "notes_on_the_results": {"notes": ["HSE06 puts a band edge in another valley, so the masses may differ from these.", "The magnetic cell is twice as large as the crystal's primitive cell. That folds the bands, so the next band can be the same one, brought from another wavevector."], "on_the_method": {"known_error": "We have no test on magnets or on bands as narrow as its holes', whose masses depend strongly on the functional and the U, and whose real carriers often hop as small polarons."}}, "run_times": {"this_property": ["r²SCAN+U single point with band energies, 5 runs (28 atoms, 140 k-points, spin-polarised): from 17 s (bands at 64 k-points) to 1.8 min (bands at 254 k-points) on 16 vCPUs, summing to 5.0 min.", "BoltzTraP2, band interpolation and Boltzmann transport (28 atoms, 20 bands, 569 irreducible k-points): 11 s on 4 vCPUs (AMD EPYC).", "Together these used 80 vCPU-minutes."]}}